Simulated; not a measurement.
{"formula": "Sr2MnTaO6", "space_group": "I4/mmm", "property": "band gap", "method": {"name": "HSE06, without phonons or spin–orbit coupling, but for the values that name the coupling", "program": "dft", "known_error": "In our tests on 44 magnetic insulators of 3d metals, HSE06 missed the measured gap, mostly an edge of absorption, by 0.7 eV on average, and was usually too wide."}, "notes": ["Whether the gap is direct is judged in the zone of the magnetic cell, which is twice as large as the crystal's primitive cell and folds its bands.", "That is with the moments along c, and is only an estimate, since a magnet's band edges may be other states in the two methods.", "The remaining notes are on the crystal's structure and ground state.", "r²SCAN+U can choose the wrong magnetic order, or give one to a crystal that really has none."], "structure": {"cell": {"a": 5.502, "c": 8.318}, "sites": [["Sr", "4d", 0, 0.5, 0.25], ["Mn", "2a", 0, 0, 0], ["Ta", "2b", 0, 0, 0.5], ["O", "4e", 0, 0, 0.2637], ["O", "8h", 0.2461, 0.2461, 0]], "relaxed_in": "r²SCAN+U (U = 1.7 eV on Mn)", "starting_structure": "a calculated one from the Materials Project"}, "values": {"band_gap_eV": 2.46, "gap_type": "indirect", "least_direct_gap_eV": 2.85, "band_gap_with_spin_orbit_eV": 2.46, "sizes_of_the_largest_moments_within_atomic_spheres_μB": {"Mn": 3.28}}, "ground_state": {"method": "r²SCAN+U", "program": "dft", "energy_above_hull_meV_per_atom": 7, "band_gap_eV": 0.86, "band_gap_with_spin_orbit_eV": 0.87, "magnetic_order": "antiferromagnetic"}, "notes_on_the_results": {"notes": ["Spin–orbit coupling doesn't change the gap in r²SCAN+U on this structure, and so is taken not to change HSE06's.", "The remaining notes are on the crystal's structure and ground state.", "The crystal lies 7 meV per atom above another structure of this formula, one from OQMD in space group P2_1/c."]}, "run_times": {"this_property": ["HSE06 single point (20 atoms, 32 k-points, spin-polarised): 34 s on 16 vCPUs (AMD EPYC)."]}}